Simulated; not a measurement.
{"formula": "BaSr3Ti4O12", "space_group": "P4/mmm", "property": "dielectric response", "method": {"name": "r²SCAN perturbation theory, at 0 K", "program": "dft", "known_error": "In our tests against measurements, in r²SCAN, electronic permittivities over 5, in transition metals' compounds, were typically 16% too high (12 crystals)."}, "notes": ["The indices and the reflectance, at normal incidence, hold well below the gap and above the vibrations, and the polarisability is by Clausius and Mossotti's relation. A single permittivity is a mean over directions, and the single index and the reflectance follow from the mean electronic permittivity. The principal indices are listed lowest first, and the birefringence is their spread.", "Tensors have x along a and y in the plane of a and b, and a Born tensor is that of the atom at its site's listed position, with a row for each direction of the field. An element's sites are numbered in the structure's order.", "The listed frequencies are harmonic, at Γ and transverse, with each degenerate set given once, and a negative one is imaginary. Stability away from Γ wasn't calculated.", "The remaining notes are on the crystal's structure and ground state.", "The gap in r²SCAN is typically 20 to 30% too narrow, by our tests."], "values": {"static_permittivity": null, "electronic_permittivity": 5.74, "ionic_permittivity": null, "refractive_index": 2.4, "principal_refractive_indices": [2.395, 2.395, 2.397], "birefringence": 0.002, "reflectance_below_the_gap": 0.169, "electronic_polarisability_Å3_per_formula_unit": 35.5, "static_permittivity_tensor": null, "electronic_permittivity_tensor": [[5.74, 0, 0], [0, 5.74, 0], [0, 0, 5.75]], "born_charges_e": [{"site": "Ba", "mean": 2.74, "tensor": [[2.77, 0, 0], [0, 2.77, 0], [0, 0, 2.67]]}, {"site": "Sr1", "mean": 2.52, "tensor": [[2.51, 0, 0], [0, 2.51, 0], [0, 0, 2.54]]}, {"site": "Sr2", "mean": 2.52, "tensor": [[2.51, 0, 0], [0, 2.51, 0], [0, 0, 2.53]]}, {"site": "Ti1", "mean": 7.14, "tensor": [[7.2, 0, 0], [0, 7.2, 0], [0, 0, 7.01]]}, {"site": "Ti2", "mean": 7.18, "tensor": [[7.1, 0, 0], [0, 7.1, 0], [0, 0, 7.33]]}, {"site": "O1", "mean": -3.24, "tensor": [[-2.21, 0, 0], [0, -2.21, 0], [0, 0, -5.3]]}, {"site": "O2", "mean": -3.26, "tensor": [[-1.97, 0, 0], [0, -1.97, 0], [0, 0, -5.85]]}, {"site": "O3", "mean": -3.25, "tensor": [[-1.97, 0, 0], [0, -1.97, 0], [0, 0, -5.83]]}, {"site": "O4", "mean": -3.26, "tensor": [[-5.71, 0, 0], [0, -2.04, 0], [0, 0, -2.03]]}, {"site": "O5", "mean": -3.22, "tensor": [[-5.65, 0, 0], [0, -1.99, 0], [0, 0, -2.01]]}], "infrared_active_frequencies_cm-1": [-133, -128, -74, 97, 109, 127, 155, 162, 167, 176, 236, 257, 300, 338, 496, 497, 511, 520, 687, 769], "permittivity_that_each_adds": null, "other_optical_frequencies_cm-1": [-93, -22, 99, 133, 159, 184, 221, 261, 279, 281, 285, 288, 306, 482, 500, 506, 546, 777], "highest_polar_longitudinal_frequency_cm-1": 779}, "structure": {"cell": {"a": 3.929, "c": 15.716}, "sites": [["Ba", "1a", 0, 0, 0], ["Sr", "1b", 0, 0, 0.5], ["Sr", "2g", 0, 0, 0.2524], ["Ti", "2h", 0.5, 0.5, 0.1288], ["Ti", "2h", 0.5, 0.5, 0.3762], ["O", "1c", 0.5, 0.5, 0], ["O", "1d", 0.5, 0.5, 0.5], ["O", "2h", 0.5, 0.5, 0.2522], ["O", "4i", 0, 0.5, 0.1305], ["O", "4i", 0, 0.5, 0.3762]], "relaxed_in": "r²SCAN", "starting_structure": "a calculated one from the Materials Project"}, "ground_state": {"method": "r²SCAN", "program": "dft", "energy_above_hull_meV_per_atom": 4, "magnetic_order": "none"}, "notes_on_the_results": {"notes": ["The static permittivity is too unsure to count as a result. A vibration at Γ is imaginary, at 133i cm⁻¹, so in r²SCAN the crystal would distort, unless zero-point motion or heat holds it. The ions' response holds only at a minimum. Moving the atoms along the vibration at 133i cm⁻¹ would lower the space group to P4mm. From the electrons and the real vibrations alone, the static permittivity would be 7.73 in the plane of a and b and 8.20 along c, with a mean of 7.88.", "The lowest optical vibration's kinetic energy is 60% O and 37% Ti, and the highest one's 86% O and 13% Ti.", "By site, the lowest vibration's kinetic energy is 21% Ti1, 17% O5, 16% Ti2, 14% O4, 13% O1 and 10% O3.", "The structure's symmetry forbids piezoelectricity."]}, "run_times": {"this_property": ["r²SCAN DFPT Γ-point phonons, permittivity and Born charges with their ground state (20 atoms, 64 k-points, further k-points of its own for the field's response): 61 s on 16 vCPUs (AMD EPYC)."]}}